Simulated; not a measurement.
{"formula": "NaBa2Ni3O6", "space_group": "C2/m", "property": "magnetic ordering temperature, exchange couplings and magnons", "method": {"name": "r²SCAN+U (U = 2.4 eV on Ni) fit to collinear orders' energies, with a classical Monte Carlo", "program": "The DFT code and UppASD 6.0.2", "known_error": "On oxides and fluorides with a U it was mostly too low, and came within a quarter of the measured ordering temperature for 7 of 9 in our first test but only 1 of 11 in a second, where it gave 0.1 to 2 times the measured one, and it was far too high for a ferromagnetic iodide."}, "notes": ["These values belong to the calculated collinear order, which may well not be the real one, and another order would have others.", "The couplings are from the energies of collinear orders, with the relaxed crystal held. 14 runs were made, in cells of up to 48 atoms. The k-meshes have 30 to 63 points.", "The model leaves out anisotropy, which can hold a collinear order against a small gain.", "The Curie–Weiss temperature is much rougher than an ordering temperature, and can have the wrong sign where couplings compete.", "A coupling's neighbours are the number of such pairs that an atom of its first site has, on average.", "With the same couplings, quantum spins S would have mean-field and Curie–Weiss temperatures (S + 1)/S times as large as these classical ones.", "With a U the couplings and magnons may still be too strong. Classical spins order too low, which can hide that in the temperature.", "An element's sites are numbered as they come in the structure.", "The remaining notes are on the crystal's structure and ground state.", "In our tests on oxides, the gap in r²SCAN with a U missed measured ones by 0.5 eV on average, and was about as often too wide as too narrow.", "r²SCAN+U can choose the wrong magnetic order, or give one to a crystal that really has none.", "With a U, an order of the d orbitals can distort a crystal far more than it really does."], "caution": "Some of these results are doubtful; see the notes after them.", "structure": {"cell": {"a": 8.275, "b": 11.229, "c": 8.228, "beta": 119.15}, "sites": [["Na", "4i", 0.1781, 0, 0.3458], ["Ba", "4g", 0, 0.2717, 0], ["Ba", "4h", 0, 0.2515, 0.5], ["Ni", "4i", 0.1926, 0, 0.9942], ["Ni", "4i", 0.2002, 0, 0.7126], ["Ni", "4i", 0.4959, 0, 0.2865], ["O", "8j", 0.0993, 0.1112, 0.8054], ["O", "8j", 0.1864, 0.388, 0.3666], ["O", "8j", 0.1969, 0.3899, 0.8179]], "relaxed_in": "r²SCAN+U (U = 2.4 eV on Ni)", "starting_structure": "a measured one from the Crystallography Open Database"}, "values": {"curie_temperature_K": null, "mean_field_temperature_K": null, "curie_weiss_temperature_K": 6.2, "model_keeps_the_order": false, "magnon_bandwidth_meV": null, "mean_spins_with_what_they_induce_μB": {"Ni1": 1.0}, "chief_couplings": [{"pair": "Ni1–Ni1", "distance_Å": 3.24, "neighbours": 1, "J_meV": 1.99}, {"pair": "Ni1–Ni1", "distance_Å": 5.04, "neighbours": 1, "J_meV": -0.18}, {"pair": "Ni1–Ni1", "distance_Å": 6.97, "neighbours": 4, "J_meV": -0.05}]}, "ground_state": {"method": "r²SCAN+U", "program": "dft", "energy_above_hull_meV_per_atom": 5, "magnetic_order": "ferromagnetic", "kind_of_order_is_decided_in_this_method": false}, "notes_on_the_results": {"notes": ["They are fitted to E = −Σ J e·e over pairs of unit vectors, so a positive J favours parallel spins. There are 6 couplings, out to 7.3 Å, which take in those of longer bonds. Of the couplings, 3 are too small to tell from none, and taken as none. The fit misses the energies by 0.02 meV per spin, where those energies span 2.2 meV per spin. So large a misfit could hide weak couplings that matter, so the results are rough. One of the orders lies 0.32 meV per spin below the calculated order.", "All of one atom's couplings add up to: Ni1 +1.60 meV.", "Cooled in UppASD, the model ends in a spiral or canted state, 0.31 meV per spin below this order. That gain is 27.7% of the cooled state's energy. In that state the Ni1–Ni1 pairs at 5.04 Å that are parallel in this order have a mean cosine of −0.84, and the Ni1–Ni1 pairs at 6.97 Å that are parallel in this order have a mean cosine of −0.31.", "In a classical Monte Carlo (UppASD) the cooled state orders at 0.50 K, against 8.5 K in mean field. Since that state isn't the collinear order that was calculated, neither of its temperatures is given as a value. In one direction its order has next to no stiffness, since its layers or chains are hardly coupled or since couplings cancel, and a lone layer or chain of such spins never quite orders. So the Monte Carlo's figure is only an estimate: the temperature at which the order spreads across the finite sample that was simulated, or across one of its layers. Whether and where the real crystal orders would depend on its anisotropy and on quantum fluctuations, which are left out.", "The remaining notes are on the crystal's structure and ground state.", "The crystal's relaxation began in space group Fmmm with 24 atoms in the primitive cell, and didn't keep that symmetry.", "The magnetic order is undecided, since the lowest states are too close to rank with confidence.", "The gap depends on the order: in r²SCAN+U and on the same k-points, another state, with opposed spins and no net moment, has a gap that is 0.08 eV wider."]}, "run_times": {"this_property": ["r²SCAN+U single point, 14 runs (spin-polarised): from 19 s (24 atoms, 63 k-points) to 71 s (48 atoms, 30 k-points) on 16 vCPUs (AMD EPYC), summing to 11 min.", "UppASD, classical Heisenberg Monte Carlo temperature scan with the model's ground state (2 spins and 6 couplings per cell, supercells of some thousands of spins): 49 s on 16 vCPUs (AMD EPYC).", "Together these used 3.1 vCPU-hours."]}}